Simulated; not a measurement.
{"formula": "CsV3O8", "space_group": "P2_1/m", "property": "orbital make-up of the electronic states", "method": {"name": "r²SCAN, with Löwdin's projections of the states", "program": "our DFT code", "known_error": "In our tests on 61 crystals, our DFT code and VASP agreed within 0.05 eV on a centre and 1 point on a share nine times in ten, but another choice of orbitals often changes a share by 10 to 60% of itself, and typically moves a centre by 0.1 eV, or by 0.3 for an early metal's d and 0.7 for a metal's p."}, "notes": ["Our DFT code projects the states on free atoms' orbitals, made orthogonal by Löwdin's method, and our own script averages over energy, so counts and shares are approximate.", "A shell's centre is the mean energy of the middle 80% of its filled states, over all its element's atoms, and its marks are the means around their 10% and 90% points. Its count includes its share of the bonds, so a formally empty shell has one too.", "What a shell has below the lowest energy that is counted, as in the 2s bands of N, O and F, is left out, so its count can be short.", "Energies are from the valence-band top, and states are counted down to −12 eV, or −17 for Cs 5p. A shell may have gaps between its marks, so its centre is a mean and needn't be a level. Weight in a distant band can pull a mark far out, and the centre too.", "The shares of the highest filled and the lowest empty state are means over any states that are degenerate with them. Those within 0.3 eV can differ, since a flatter band nearby can outweigh that state.", "The rest of the states lies in shells that aren't named, such as most elements' outer s, or in no orbital, as between the atoms. Most metals' empty p shells aren't projected on, so their neighbours' counts and shares take in part of that weight.", "The empty d shell of Cs isn't projected on, so the other atoms' shares take in part of that weight.", "These states are calculated without spin–orbit coupling, which would split Cs 5p.", "The remaining notes are on the crystal's structure and ground state.", "In our tests on thirteen oxides of pentavalent V, the gap in r²SCAN was from 13% narrower than the measured one to 30% wider, and more often wider."], "caution": "The crystal's structure or ground state is in some doubt; see the notes after the results.", "values": {"filled_shells": {"Cs 5p": {"electrons_per_atom": 6.0, "centre_eV": -5.56, "lower_mark_eV": -5.8, "upper_mark_eV": -4.4}, "V 3d": {"electrons_per_atom": 2.9, "centre_eV": -3.12, "lower_mark_eV": -4.6, "upper_mark_eV": -1.4}, "O 2p": {"electrons_per_atom": 4.7, "centre_eV": -2.21, "lower_mark_eV": -4.3, "upper_mark_eV": -0.5}}, "shares_within_0.3_eV_of_the_valence_band_top_percent": {"O 2p": 95, "V 3d": 4, "the rest": 1}, "shares_within_0.3_eV_of_the_conduction_band_bottom_percent": {"V 3d": 81, "O 2p": 17, "the rest": 2}, "shares_of_the_highest_filled_state_percent": {"O 2p": 93, "V 3d": 6, "the rest": 1}, "shares_of_the_lowest_empty_state_percent": {"V 3d": 84, "O 2p": 14, "the rest": 2}}, "structure": {"cell": {"a": 5.033, "b": 8.519, "c": 8.298, "beta": 96.35}, "sites": [["Cs", "2e", 0.0645, 0.25, 0.4463], ["V", "2e", 0.0816, 0.25, 0.9371], ["V", "4f", 0.4331, 0.5566, 0.1719], ["O", "2e", 0.4288, 0.25, 0.7631], ["O", "2e", 0.8938, 0.25, 0.0784], ["O", "4f", 0.1079, 0.6024, 0.2084], ["O", "4f", 0.3223, 0.0892, 0.9967], ["O", "4f", 0.4454, 0.5562, 0.685]], "relaxed_in": "r²SCAN", "starting_structure": "a calculated one from the Materials Project"}, "ground_state": {"method": "r²SCAN", "program": "our DFT code", "energy_above_hull_meV_per_atom": 0, "magnetic_order": "none"}, "notes_on_the_results": {"notes": ["The highest energy at which Cs 5p holds most of the states is −5.32 eV, and the next band begins 0.25 eV above that.", "The remaining notes are on the crystal's structure and ground state.", "Learned potentials relaxed some other structures of this formula and put them higher, and DFT didn't calculate them, so one may still be lower."]}, "run_times": {"this_property": ["Our DFT code, r²SCAN single point with density of states (24 atoms, 45 k-points, 539-point k-mesh for the density of states): 43 s on 16 vCPUs (AMD EPYC)."]}}